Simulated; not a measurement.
{"formula": "Fe3Pt6Cu", "space_group": "P2_1/m", "property": "relaxed structure and formation energy", "method": {"name": "r²SCAN", "program": "our DFT code", "known_error": "On magnetic metals in our tests, it missed measured formation enthalpies by 0.08 eV per atom and volumes by 2% on average. Its competing phases and elements may have used any of our builds. Put on one zero, their energies agreed within 0.13 meV per atom in nine of ten, but about one magnetic run in fifty ended in another state."}, "notes": ["A learned potential took the relaxation's first steps, and DFT finished it. No distortion of lower symmetry was looked for, except any that an order of spins or orbitals brings, so the crystal may be unstable against one.", "The values with spin–orbit coupling rest on a further run, with no atom moved and the spins started along c. All the others leave it out. In our tests on six compounds, our DFT code and VASP differed by 0.01 eV per atom on average in the coupling's effect on the formation energy.", "The hull is built from a list of measured and predicted phases of these elements, in the same method. Most of those were relaxed by a learned potential and then loosely by DFT, which in a few left the potential's cell as it was.", "In our tests the cohesive energies of 22 transition metals missed by 0.4 eV per atom on average, and a compound carries its elements' errors in proportion.", "The states at the Fermi level are averaged over about 0.1 eV.", "A label such as Fe1 counts that element's sites, in the structure's order.", "The formation energy is relative to ferromagnetic bcc Fe, fcc Pt and fcc Cu.", "Our list of phases has no other structure of this formula, so none was compared.", "r²SCAN puts the magnetic metals Cr, Fe and Co too low in energy beside many of their compounds, so one that has been made can seem unstable, most of all where that element is among its competing phases. In our tests, the formation energies of CoSb, Co₂P, Zr₂Co, HfCo₂, FeGe, FeSi and Cr₃Si lay about 0.1 to 0.2 eV per atom above measured ones, but those of Pt's alloys with Cr or Fe (CrPt₃, FePt, FePt₃ and Fe₃Pt) lay about as far below.", "r²SCAN can give a metal moments that are too large, or that the real one lacks, and can choose the wrong order."], "structure": {"cell": {"a": 8.474, "b": 3.858, "c": 8.683, "beta": 91.45}, "sites": [["Fe", "2e", 0.0528, 0.25, 0.4015], ["Fe", "2e", 0.2505, 0.25, 0.9945], ["Fe", "2e", 0.8504, 0.25, 0.7929], ["Pt", "2e", 0.1392, 0.25, 0.6957], ["Pt", "2e", 0.3436, 0.25, 0.2991], ["Pt", "2e", 0.5599, 0.25, 0.8996], ["Pt", "2e", 0.6527, 0.25, 0.1979], ["Pt", "2e", 0.7538, 0.25, 0.5001], ["Pt", "2e", 0.9581, 0.25, 0.1012], ["Cu", "2e", 0.4519, 0.25, 0.5978]], "relaxed_in": "r²SCAN", "before_relaxation": {"source": "a calculated one from the Alexandria database", "space_group": "P2_1/m", "cell": {"a": 8.555, "b": 3.88, "c": 8.706, "beta": 91.18}, "sites": [["Fe", "2e", 0.0527, 0.25, 0.3994], ["Fe", "2e", 0.25, 0.25, 0.9966], ["Fe", "2e", 0.8508, 0.25, 0.7952], ["Pt", "2e", 0.1389, 0.25, 0.6959], ["Pt", "2e", 0.3419, 0.25, 0.298], ["Pt", "2e", 0.5584, 0.25, 0.8997], ["Pt", "2e", 0.6524, 0.25, 0.1995], ["Pt", "2e", 0.7571, 0.25, 0.502], ["Pt", "2e", 0.957, 0.25, 0.1004], ["Cu", "2e", 0.4522, 0.25, 0.5969]]}}, "values": {"formation_energy_eV_per_atom": -0.279, "energy_above_hull_meV_per_atom": 39, "cohesive_energy_eV_per_atom": 5.48, "band_gap_eV": 0.0, "states_at_fermi_level_per_eV_per_atom": 0.61, "unenhanced_sommerfeld_coefficient_mJ_per_K2_per_mol_of_atoms": 1.45, "density_g_per_cm3": 16.4, "volume_Å3_per_atom": 14.19, "magnetic_order": "ferromagnetic", "kind_of_order_is_decided_in_this_method": true, "net_moment_μB_per_formula_unit": 11.8, "formation_energy_with_spin_orbit_eV_per_atom": -0.262, "band_gap_with_spin_orbit_eV": 0.0, "states_at_fermi_level_with_spin_orbit_per_eV_per_atom": 0.62, "dimensions_of_bonding": 3, "is_polar": false, "nearest_neighbours_Å": {"Fe–Pt": 2.61, "Pt–Pt": 2.69, "Cu–Cu": 2.71}, "neighbours": {"Fe1 and Fe3": "8 Pt at 2.61 to 2.81 Å and 4 Fe at 2.70 to 2.82 Å [cuboctahedron]", "Fe2": "10 Pt at 2.66 to 2.77 Å and 2 Fe at 2.82 Å [cuboctahedron]", "Pt1": "5 Fe at 2.61 to 2.74 Å, 6 Pt (2 at 2.74, 2 at 2.75 and 2 at 2.76 Å) and 1 Cu at 2.80 Å [cuboctahedron]", "Pt2 and Pt5": "4 Fe at 2.64 to 2.74 Å, 5 Pt at 2.73 to 2.78 Å and 3 Cu at 2.72 to 2.73 Å [cuboctahedron]", "Pt3": "4 Fe (1 at 2.65, 2 at 2.66 and 1 at 2.77 Å), 7 Pt at 2.69 to 2.81 Å and 1 Cu at 2.75 Å [cuboctahedron]", "Pt4": "8 Pt at 2.69 to 2.78 Å, 2 Fe at 2.69 Å and 2 Cu at 2.78 Å [cuboctahedron]", "Pt6": "7 Fe at 2.67 to 2.81 Å and 5 Pt (2 at 2.72, 1 at 2.74 and 2 at 2.75 Å) [cuboctahedron]", "Cu": "2 Cu at 2.71 Å and 10 Pt at 2.72 to 2.80 Å [cuboctahedron]"}, "shortest_distances_of_other_pairs_Å": {"Fe–Cu": 3.74}, "lowest_mixture_of_other_formulas": [{"formula": "FePt3", "space_group": "Pm-3m", "share_of_atoms": 0.4, "formation_energy_eV_per_atom": -0.297, "structure_is_from": "the Materials Project"}, {"formula": "FePt2Cu", "space_group": "I4/mmm", "share_of_atoms": 0.4, "formation_energy_eV_per_atom": -0.327, "structure_is_from": "OQMD"}, {"formula": "FePt", "space_group": "P4/mmm", "share_of_atoms": 0.2, "formation_energy_eV_per_atom": -0.341, "structure_is_from": "the Materials Project"}], "energy_above_that_mixture_meV_per_atom": 39}, "run_times": {"relaxation_and_ground_state": ["The learned potential PET-OMat, first guess at the structure, which DFT may not use (20 atoms): 10 s on 4 vCPUs (AMD EPYC).", "Our DFT code, r²SCAN single point (20 atoms, 36 k-points, spin-polarised): 59 s on 4 vCPUs (Intel Xeon).", "Our DFT code, r²SCAN single point, 44 runs: from 30 s (20 atoms, 160 k-points, spin-polarised, light settings) to 4.4 min (80 atoms, 60 k-points, spin-polarised, light settings) on 16 vCPUs, summing to 60 min.", "Our DFT code, r²SCAN relaxation, 4 runs (spin-polarised): from 45 s (40 atoms, 80 k-points, 4 steps) to 3.1 min (20 atoms, 150 k-points, 5 steps) on 16 vCPUs, summing to 6.5 min.", "Our DFT code, r²SCAN single point with band energies (20 atoms, 336 k-points, bands at 228 k-points, spin-polarised): 3.9 min on 16 vCPUs (Intel Xeon).", "Our DFT code, r²SCAN single point with density of states (20 atoms, 72 k-points, 576-point k-mesh for the density of states, spin-polarised): 54 s on 16 vCPUs (Intel Xeon).", "Our DFT code, r²SCAN+SOC single point with density of states (20 atoms, 72 k-points, 576-point k-mesh for the density of states): 4.3 min on 16 vCPUs (Intel Xeon).", "Together these used 20 vCPU-hours."]}}